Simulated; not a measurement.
{"formula": "CoNiPt6", "space_group": "P4/mmm", "property": "magnetocrystalline anisotropy and orbital moments", "method": {"name": "r²SCAN with spin–orbit coupling, in the projected form, by second variation, summed by tetrahedra", "program": "dft", "known_error": "On 20 ferromagnetic metals in our tests, given their measured structures and orders, it had the measured easy direction for 16 and the anisotropy constant within a factor of two for 10, but another order can reverse its sign. r²SCAN has no unique form for spins that can tilt. On 60 random magnets with small cells, in the DFT code but with smearing, older PAW data and coarser k-meshes, the spin–orbit part in its multicollinear form, which we trust less, differed from the projected form's by a median of 21%, and had the other sign for 6. In the projected form, second variation came within 10% of self-consistent runs for 56 of the 58 of those that had both."}, "notes": ["With so heavy an element, second variation can be a third off a self-consistent result.", "The anisotropy is for 0 K, and includes the dipolar energy. We haven't tested the orbital moments against measurements.", "An element's sites are numbered as they come in the structure.", "The remaining notes are on the crystal's structure and ground state.", "r²SCAN puts the magnetic metals Cr, Fe and Co too low in energy beside many of their compounds, so one that has been made can seem unstable, most of all where that element is among its competing phases.", "r²SCAN can give a metal moments that are too large, or that the real one lacks, and can choose the wrong order."], "structure": {"cell": {"a": 3.858, "c": 7.723}, "sites": [["Co", "1a", 0, 0, 0], ["Ni", "1b", 0, 0, 0.5], ["Pt", "1c", 0.5, 0.5, 0], ["Pt", "1d", 0.5, 0.5, 0.5], ["Pt", "4i", 0, 0.5, 0.2499]], "relaxed_in": "r²SCAN", "starting_structure": "a calculated one from the Alexandria database"}, "values": {"anisotropy_constant_MJ_per_m3": -0.47, "anisotropy_energy_meV_per_magnetic_atom": -0.17, "easy_plane_at_right_angles_to": "c", "direction_is_clear_of_the_k_point_error": true, "field_that_turns_it_out_of_the_plane_T": 2.6, "spin_magnetisation_T": 0.45, "orbital_moments_μB": {"spins along c": {"Co": 0.048, "Ni": 0.044, "Pt1": 0.043, "Pt2": 0.062, "Pt3": 0.058}, "spins along a": {"Co": 0.054, "Ni": 0.014, "Pt1": 0.049, "Pt2": 0.055, "Pt3": 0.057}}}, "ground_state": {"method": "r²SCAN", "program": "dft", "energy_above_hull_meV_per_atom": 7, "magnetic_order": "ferromagnetic"}, "notes_on_the_results": {"notes": ["Spin–orbit coupling is added to the collinear state by second variation. In r²SCAN the spin moments within atomic spheres are Co 2.28, Ni 0.92, Pt1 0.24, Pt2 0.26, Pt3 0.23 μB. The magnetic atoms are taken to be those of Co and Ni.", "The spins lie in the plane at right angles to c. Along c they cost 0.168 meV per magnetic atom more, so K = −0.47 MJ/m³, to within about 0.12 from the k-points and how they are summed.", "In meV per magnetic atom, the energy along a less that along c is made of −0.203 from spin–orbit coupling in second variation with smearing, +0.038 from removing the smearing and −0.003 from the dipolar fields between the atoms (without a sample's shape). Half the change in each element's spin–orbit energy is Co −0.107, Ni +0.182, Pt −0.256. That splits what two elements cause together equally between them, and would add up to the first part if second order were exact.", "Orbital moments are means over a site's atoms, projected on orthogonalised (Löwdin) atomic orbitals, in second variation, and positive where parallel to the atom's spin.", "As a magnet it has no easy axis, and so no magnetic hardness.", "The dipolar part is summed over the spin density of the run without spin–orbit coupling. It leaves out each atom's field on itself, taking an atom to be all the points that lie nearest to it.", "In its projected form, r²SCAN sees the spin density only along the direction that is being tested, so a tilt of the spins away from that direction has no exchange field.", "By the DFT code's own check, the state without spin–orbit coupling may be unstable. No lower one was sought, and it could have another anisotropy.", "The finest k-mesh has 11,664 points. The directions' energies are summed on it by tetrahedra, which have no smearing but converge more slowly with the k-mesh. The density, the spin and orbital moments and the elements' shares have a Gaussian smearing of 0.1 eV. The PAW data and the cutoff, of 627 eV, are the defaults of the DFT code."]}, "run_times": {"this_property": ["r²SCAN single point (8 atoms, 432 k-points, spin-polarised): 45 s on 4 vCPUs (Intel Xeon).", "NumPy and SciPy, dipolar sum over the spin density: 5 s on 4 vCPUs (Intel Xeon).", "r²SCAN single point with force-theorem magnetic anisotropy, continued from the converged state, 2 runs (8 atoms, 432 k-points, spin-polarised): 3.8 min (3,456-point k-mesh for the non-self-consistent bands) and 9.5 min (11,664-point k-mesh for the non-self-consistent bands) on 4 vCPUs (Intel Xeon).", "Together these used 56 vCPU-minutes."]}}